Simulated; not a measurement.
{"formula": "CaPd4Si12", "space_group": "Im-3", "property": "relaxed structure and formation energy", "method": {"name": "r²SCAN", "program": "dft", "known_error": "On alloys and other crystals with few anions or none in our tests, it missed measured formation enthalpies by 0.05 eV per atom and volumes by 1.5% on average. Its competing phases and elements may have used any of our builds. Put on one zero, their energies agreed within 0.13 meV per atom in nine of ten, but about one magnetic run in fifty ended in another state."}, "notes": ["The hull is built from a list of measured and predicted phases of these elements, in the same method. Most of those were relaxed by a learned potential and then loosely by DFT, which in a few left the potential's cell as it was.", "In our tests the cohesive energies of 22 transition metals missed by 0.4 eV per atom on average, and a compound carries its elements' errors in proportion.", "The states at the Fermi level are averaged over about 0.1 eV.", "The formation energy is relative to fcc Ca, fcc Pd (ferromagnetic in r²SCAN, unlike the real metal; the moments lower that metal by about 10 meV per Pd atom) and diamond Si.", "Our list of phases has no other structure of this formula, so none was compared."], "values": {"formation_energy_eV_per_atom": -0.141, "energy_above_hull_meV_per_atom": 220, "cohesive_energy_eV_per_atom": 4.52, "band_gap_eV": 0.0, "states_at_fermi_level_per_eV_per_atom": 0.46, "unenhanced_sommerfeld_coefficient_mJ_per_K2_per_mol_of_atoms": 1.08, "density_g_per_cm3": 4.56, "volume_Å3_per_atom": 17.19, "magnetic_order": "none", "dimensions_of_bonding": 3, "is_polar": false, "nearest_neighbours_Å": {"Si–Si": 2.37, "Pd–Si": 2.43, "Ca–Si": 3.24}, "neighbours": {"Ca": "12 Si at 3.24 Å", "Pd": "6 Si at 2.43 Å [octahedron, angles 81 to 99°]", "Si": "2 Si at 2.37 and 2.48 Å, 2 Pd at 2.43 Å and 1 Ca at 3.24 Å [4 more Si at 3.17 Å]"}, "shortest_distances_of_other_pairs_Å": {"Ca–Pd": 3.62}, "lowest_mixture_of_other_formulas": [{"formula": "Si", "share_of_atoms": 0.529}, {"formula": "CaPd6Si4", "space_group": "P-6m2", "share_of_atoms": 0.324, "formation_energy_eV_per_atom": -0.745, "structure_is_from": "Alexandria"}, {"formula": "CaPd2Si2", "space_group": "I4/mmm", "share_of_atoms": 0.147, "formation_energy_eV_per_atom": -0.815, "structure_is_from": "the Materials Project"}], "energy_above_that_mixture_meV_per_atom": 220}, "structure": {"cell": {"a": 8.361}, "sites": [["Ca", "2a", 0, 0, 0], ["Pd", "8c", 0.25, 0.25, 0.25], ["Si", "24g", 0, 0.1481, 0.3581]], "relaxed_in": "r²SCAN", "before_relaxation": {"source": "a guess, made by putting other elements into a known structure and scaling its cell", "space_group": "Im-3", "cell": {"a": 8.379}, "sites": [["Ca", "2a", 0, 0, 0], ["Pd", "8c", 0.25, 0.25, 0.25], ["Si", "24g", 0, 0.1671, 0.3354]]}}, "notes_on_the_results": {"notes": ["DFT reaches this structure both by itself and after a learned potential has taken the relaxation's first steps. No distortion of lower symmetry was looked for, except any that an order of spins or orbitals brings, so the crystal may be unstable against one.", "No moments survive from a start with parallel spins."]}, "run_times": {"relaxation_and_ground_state": ["The learned potential PET-MAD, first guess at the structure, which DFT may not use (17 atoms): 10 s on 4 vCPUs (AMD EPYC).", "r²SCAN single point, 5 runs (17 atoms): from 6 s (5×5×5 k-mesh, light settings) to 13 s (7×7×7 k-mesh) on 4 vCPUs (AMD EPYC), summing to 54 s.", "r²SCAN relaxation (17 atoms, 5×5×5 k-mesh, 4 steps): 8 s on 16 vCPUs (AMD EPYC).", "r²SCAN relaxation (17 atoms, 4×4×4 k-mesh, 5 steps): 12 s on 4 vCPUs (AMD EPYC).", "r²SCAN single point with band energies (17 atoms, 6×6×6 k-mesh, bands at 59 k-points): 7 s on 16 vCPUs (AMD EPYC).", "Together these used 9.1 vCPU-minutes."]}}